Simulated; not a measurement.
{"formula": "BaAl2Te4", "space_group": "I4/m", "property": "refractive index and optical absorption", "method": {"name": "r²SCAN+rVV10 by independent particles, moved to HSE06's gap, without excitons, local fields, phonons or spin–orbit coupling", "program": "dft", "known_error": "In our tests on 54 crystals with direct gaps over 1.2 eV, it missed the refractive index measured below the gap by 3% on average, while Abbe numbers were about a quarter too high, and absorption near the edge was often only half the measured."}, "notes": ["If p, d or f levels of Te form a band edge, spin–orbit coupling mixes them, which can brighten a weak or forbidden transition, though not one that parity forbids.", "The onsets share the error of HSE06's gap. In our tests on 150 semiconductors to which it gave 1 to 4 eV, HSE06 missed the measured gap by 0.3 eV on average, and was up to about 1 eV too narrow in ionic ones.", "Coordinates of k are in the reciprocal axes of the conventional cell.", "The remaining notes are on the crystal's structure and ground state.", "The crystal lies 70 meV per atom above another structure of this formula, a measured one (COD 1536649) in space group P4/nbm.", "The gap in r²SCAN+rVV10 is typically 20 to 30% too narrow, by our tests.", "With spin–orbit coupling a gap in r²SCAN+rVV10 is usually too narrow, so it needn't be nearer the real one than the gap without."], "caution": "Some of these results are doubtful; see the notes after them.", "values": {"refractive_index_at_long_wavelengths": 2.61, "electronic_permittivity": 6.8, "refractive_index_at_589_nm": 2.85, "refractive_index_at_589_nm_by_polarisation": {"across c": 2.79, "along c": 2.96}, "birefringence_at_long_wavelengths": 0.128, "birefringence_at_589_nm": 0.176, "abbe_number": null, "onset_of_direct_absorption_at_1_per_μm_eV": 2.94, "onset_above_band_gap_eV": 0.56, "onset_of_direct_absorption_at_10_per_μm_eV": 3.13, "direct_absorption_at_589_nm_per_μm": 0, "efficiency_of_an_ideal_solar_cell_0.5_μm_thick_by_direct_absorption_percent": 4.5}, "structure": {"cell": {"a": 8.665, "c": 6.443}, "sites": [["Ba", "2a", 0, 0, 0], ["Al", "4d", 0, 0.5, 0.25], ["Te", "8h", 0.1951, 0.3609, 0]], "relaxed_in": "r²SCAN+rVV10", "starting_structure": "a calculated one from the Alexandria database"}, "ground_state": {"method": "r²SCAN+rVV10", "program": "dft", "energy_above_hull_meV_per_atom": 70, "magnetic_order": "none"}, "notes_on_the_results": {"notes": ["Every transition is moved up by 0.38 eV, which makes the least direct gap 2.83 eV, as in HSE06. The band gap in HSE06 is 2.39 eV, and without phonons nothing is absorbed between the two.", "The transition across r²SCAN+rVV10's least direct gap, at a point near k = (0.42, 0.5, 0), is weak: its Kane energy 2|p|²/m is 0.33 eV, as a mean over polarisations (0.49 across c and 0.00 along c). The first transition at that point whose mean Kane energy is 1 eV or more lies 1.31 eV higher.", "The polarisations' onsets lie close together: their spread, from where one reaches 1 per μm to where all do, is 0.03 eV.", "Up to 10 eV, the mean ε₂, smoothed by 0.1 eV, has peaks of 12 at 4.9 eV and 12 at 6.0 eV.", "The mean index rises by 0.2296 from 656 to 486 nm, for an Abbe number of 8.1, which doesn't count, since with phonons the crystal would absorb some of that light across its indirect gap.", "Sunlight (AM1.5G) offers 7.7 mA/cm² above the band gap of 2.39 eV, of which a film 500 nm thick on a mirror, with no reflection at its front, absorbs 2.4 by direct transitions. With only the radiative loss of a perfect absorber with that gap, a film's efficiency would be 4.5%. With so indirect a gap a real film also absorbs with a phonon's help, as silicon does, and could be far more efficient.", "Spin–orbit coupling, which is left out, narrows the least direct gap by 0.09 eV, and may move the onsets by as much."]}, "run_times": {"this_property": ["HSE06 single point with band energies (7 atoms, 45 k-points, bands at 8 k-points): 19 s on 16 vCPUs (Intel Xeon).", "r²SCAN+rVV10 single point with independent-particle optics (7 atoms, 96 k-points, 48-point k-mesh for the optics, 87 bands, k·p interpolation between the k-points): 25 s on 4 vCPUs (AMD EPYC).", "r²SCAN+rVV10 single point with independent-particle optics (7 atoms, 96 k-points, 1 k-point for the optics, 20 empty bands): 16 s on 4 vCPUs (AMD EPYC).", "Together these used 7.8 vCPU-minutes."]}}